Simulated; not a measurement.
{"formula": "K2LiAlBi2", "space_group": "Ibam", "property": "refractive index and optical absorption", "method": {"name": "r²SCAN+rVV10 by independent particles, moved to HSE06's gap, without excitons, local fields, phonons or spin–orbit coupling", "program": "dft", "known_error": "In our test on PbTe, whose gap spin–orbit coupling nearly closes, this method falsely made it a solar cell of 28% efficiency."}, "notes": ["If p, d or f levels of Bi form a band edge, spin–orbit coupling mixes them, which can shrink the spread between polarisations.", "The onsets share the error of HSE06's gap. In our tests on 56 compounds of Tl, Pb or Bi, HSE06 without spin–orbit coupling missed the measured gap by 0.5 eV on average, and was usually too wide.", "The remaining notes are on the crystal's structure and ground state.", "The ground state's two gaps alone don't show whether spin–orbit coupling has inverted the bands.", "Without spin–orbit coupling, the gap in r²SCAN+rVV10 of a compound of Pb, Bi or Po can be far wider than the real one, as it is in PbTe and Bi₂Te₃.", "With spin–orbit coupling a gap in r²SCAN+rVV10 is usually too narrow, unless the bands are inverted, so it needn't be nearer the real one than the gap without."], "caution": "Some of these results are doubtful; see the notes after them.", "values": {"refractive_index_at_long_wavelengths": 3.02, "electronic_permittivity": 9.14, "refractive_index_at_589_nm": 3.72, "refractive_index_at_589_nm_by_polarisation": {"along a": 3.65, "along b": 3.52, "along c": 3.98}, "birefringence_at_long_wavelengths": 0.24, "birefringence_at_589_nm": 0.465, "abbe_number": null, "onset_of_direct_absorption_at_1_per_μm_eV": 1.35, "onset_above_band_gap_eV": 0.11, "onset_of_direct_absorption_at_10_per_μm_eV": 1.9, "direct_absorption_at_589_nm_per_μm": 14, "efficiency_of_an_ideal_solar_cell_0.5_μm_thick_by_direct_absorption_percent": 29.1}, "structure": {"cell": {"a": 6.808, "b": 16.058, "c": 6.85}, "sites": [["K", "8j", 0.2354, 0.1695, 0], ["Li", "4a", 0, 0, 0.25], ["Al", "4b", 0.5, 0, 0.25], ["Bi", "8j", 0.2303, 0.4008, 0]], "relaxed_in": "r²SCAN+rVV10", "starting_structure": "a calculated one, made by putting other elements into a structure from the Materials Project or the Crystallography Open Database and relaxing it with the learned potential PET-OMat"}, "ground_state": {"method": "r²SCAN+rVV10", "program": "dft", "energy_above_hull_meV_per_atom": 0, "magnetic_order": "none"}, "notes_on_the_results": {"notes": ["Spin–orbit coupling takes much of HSE06's gap, so this spectrum, which lacks it, may be far from the real one.", "Every transition is moved up by 0.11 eV, which makes the least direct gap 1.24 eV, as in HSE06. That is also its band gap.", "The transition across r²SCAN+rVV10's least direct gap, at Γ, is allowed: its Kane energy 2|p|²/m is 3.09 eV, as a mean over polarisations (9.3 along a, 0.00 along b and 0.00 along c). Another strong transition lies only 0.05 eV higher, and isn't counted.", "Some polarisation reaches 1 per μm at 1.28 eV, and at 1.65 eV all of them do, a spread of 0.37 eV. By axis, it is first reached at 1.28 eV along a, 1.65 eV along b and 1.33 eV along c.", "Up to 8 eV, the mean ε₂, smoothed by 0.1 eV, has a peak of 16 at 3.7 eV.", "Light of 589 nm lies above the direct gap, so the index there is the real part of a complex one, which we haven't tested and which can change fast with the wavelength. The mean index doesn't rise from 656 nm to 486, where it is 3.89 and 3.57, so it has no Abbe number.", "Sunlight (AM1.5G) offers 38.2 mA/cm² above the band gap of 1.24 eV, of which a film 500 nm thick on a mirror, with no reflection at its front, absorbs 33.6. With only the radiative loss of a perfect absorber with that gap, a film's efficiency would be 29.1%.", "Spin–orbit coupling, which is left out, narrows the least direct gap by 0.61 eV, and may move the onsets by as much. A solar cell's efficiency could be far from this one."]}, "run_times": {"this_property": ["HSE06 single point with band energies (12 atoms, 48 k-points, bands at 3 k-points): 30 s on 16 vCPUs (Intel Xeon).", "r²SCAN+rVV10 single point with independent-particle optics (12 atoms, 48 k-points, 120 bands, k·p interpolation between the k-points): 77 s on 4 vCPUs (Intel Xeon).", "r²SCAN+rVV10 single point with independent-particle optics (12 atoms, 48 k-points, 1 k-point for the optics, 20 empty bands): 41 s on 4 vCPUs (Intel Xeon).", "Together these used 16 vCPU-minutes."]}}